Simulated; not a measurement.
{"material": "In₀.₁₂₅Al₀.₈₇₅As/Ge on Ge(110)", "family": "junctions between semiconductors of different families", "design": {"substrate": "Ge", "face": "110", "first": "In0.125Al0.875As", "second": "Ge"}, "junction": "In₀.₁₂₅Al₀.₈₇₅As/Ge on Ge(110)", "substrate": "Ge", "face": "110", "method": "VASP. Each layer is strained to the substrate's lattice and relaxed in r²SCAN+rVV10. Its band edges are HSE06's, plus the shift that spin–orbit coupling gives the valence edge in r²SCAN. A superlattice of the two, relaxed in r²SCAN, lines them up. An alloy's conduction edge is the centre of its lowest unfolded valley. Its valence edge comes from the centre of its cell's three top levels, split again by the standard three-band formula, with its parents' calculated splitting under this strain and the cell's own strength of spin–orbit coupling.", "check_against_measurements": {"summary": "Against 14 measured junctions between families, the barrier for holes missed by 0.38 eV on average and by up to 0.75. Ten have germanium or its tin alloy as one side, six of them from one laboratory, and all ten steps came out too large in size. Only two join a III–V to a II–VI, and both came out about 0.2 eV too small. The other two, with silicon and copper chloride, came out 0.6 eV too small, and silicon-rich layers were left out of these rules after that was seen. Ten were measured on (001), where the offset depends on the interface's make-up, and all were calculated on (110). Barriers for electrons missed by 0.34 on average, their changes were no better than predicting none, and the gaps weren't scored.", "properties": {"barrier for holes": {"bar": "missed, with values 0.38 eV off on average against a bar of 0.34, though its error in a change is 0.17 where predicting no change has 0.49", "least_change_taken_as_resolved": "0.65 eV"}}, "failed": {"barrier for electrons": "an error in a change of 0.34 eV, against a bar of 0.17 and 0.33 for predicting no change"}}, "limits": "The atoms are at rest and the interfaces abrupt. Each layer is taken as coherent and uniform, whether or not it could be grown so. This method's gaps are mostly too small, by up to about 0.3 eV in cubic III–V compounds, 0.5 in cubic II–VI ones and 0.9 in ZnO, so it can close a narrow gap that is really open. Real interfaces between families mix and dope each other, which is left out. Against the centre of the top levels in cells of 256 atoms, in r²SCAN without spin–orbit coupling, an alloy's valence edge was mostly within 0.04 eV, but up to 0.12 too low in alloys of very unlike anions, whose highest, partly localised level lay up to 0.18 above it. The small cell also mixes the valleys, so the conduction edge can lie 0.3 eV above the cell's lowest level, and is then uncertain by about 0.1.", "definition": "A barrier is the step in energy that a carrier meets in passing from the first layer into the second, as the mean of the superlattice's two interfaces. For electrons it is the second layer's conduction edge less the first's, and for holes the first layer's valence edge less the second's.", "barriers_eV": {"HSE06": {"electrons": -0.036, "holes": -1.044}, "HSE06 with spin–orbit coupling": {"electrons": -0.036, "holes": -1.058}}, "alignment_as_calculated": "of type I, with both carriers in the second layer, though its smaller barrier is near enough to zero for the method's error to change the type", "first_layer": {"material": "In0.125Al0.875As", "cell": "one special quasirandom structure of 32 atoms", "unstrained_a_by_Vegards_law_A": 5.718, "mean_strain_in_plane_percent": -1.19, "strain_along_growth_axis_percent": 0.71, "mean_tensile_stress_in_plane_GPa": -1.8, "mean_bond_lengths_A": {"Al–As": 2.446, "In–As": 2.584}, "band_gap_eV": {"HSE06": 1.892, "HSE06 with spin–orbit coupling": 1.811}, "HSE06_valleys_above_conduction_edge_eV": {"X": [0.09, 0.11, 0.0], "Δ": [0.23, 0.23, 0.14], "Γ": [0.65], "L": [0.85, 0.85, 0.67, 0.67]}, "splitting_of_top_two_valence_bands_from_its_parents_under_this_strain_eV": 0.089, "small_cells_own_highest_level_above_the_valence_edge_eV": 0.0, "structure_before_relaxing": {"cell_A": [[7.99, 0.0, 0.0], [0.0, 11.3, 0.0], [0.0, 0.0, 8.145]], "symbols": ["In", "As", "Al", "As", "Al", "As", "In", "As", "Al", "As", "Al", "As", "Al", "As", "Al", "As", "Al", "As", "Al", "As", "Al", "As", "Al", "As", "Al", "As", "Al", "As", "Al", "As", "Al", "As"], "positions_A": [[0.0, 0.0, 1.018], [0.0, 1.412, 3.054], [1.998, 2.825, 3.054], [1.998, 4.238, 1.018], [0.0, 0.0, 5.09], [0.0, 1.412, 7.127], [1.998, 2.825, 7.127], [1.998, 4.238, 5.09], [0.0, 5.65, 1.018], [0.0, 7.062, 3.054], [1.998, 8.475, 3.054], [1.998, 9.888, 1.018], [0.0, 5.65, 5.09], [0.0, 7.062, 7.127], [1.998, 8.475, 7.127], [1.998, 9.888, 5.09], [3.995, 0.0, 1.018], [3.995, 1.412, 3.054], [5.993, 2.825, 3.054], [5.993, 4.238, 1.018], [3.995, 0.0, 5.09], [3.995, 1.412, 7.127], [5.993, 2.825, 7.127], [5.993, 4.238, 5.09], [3.995, 5.65, 1.018], [3.995, 7.062, 3.054], [5.993, 8.475, 3.054], [5.993, 9.888, 1.018], [3.995, 5.65, 5.09], [3.995, 7.062, 7.127], [5.993, 8.475, 7.127], [5.993, 9.888, 5.09]]}, "structure_after_relaxing": {"cell_A": [[7.99, 0.0, 0.0], [0.0, 11.3, 0.0], [0.0, 0.0, 8.144]], "symbols": ["In", "As", "Al", "As", "Al", "As", "In", "As", "Al", "As", "Al", "As", "Al", "As", "Al", "As", "Al", "As", "Al", "As", "Al", "As", "Al", "As", "Al", "As", "Al", "As", "Al", "As", "Al", "As"], "positions_A": [[-0.012, -0.008, 1.038], [0.001, 1.491, 3.156], [2.017, 2.854, 3.068], [1.998, 4.316, 1.118], [-0.012, -0.019, 5.072], [-0.095, 1.406, 7.026], [2.02, 2.865, 7.113], [2.005, 4.341, 4.989], [-0.018, 5.681, 1.032], [-0.011, 7.077, 3.053], [2.011, 8.461, 3.069], [2.092, 9.792, 1.018], [-0.021, 5.685, 5.076], [-0.0, 7.053, 7.125], [2.01, 8.459, 7.11], [1.998, 9.876, 5.089], [4.008, -0.018, 1.035], [3.996, 1.402, 3.054], [5.975, 2.856, 3.068], [5.992, 4.229, 1.018], [4.008, -0.017, 5.075], [4.092, 1.316, 7.129], [5.972, 2.856, 7.112], [5.979, 4.252, 5.091], [4.013, 5.678, 1.033], [4.008, 7.055, 3.065], [5.981, 8.463, 3.068], [5.897, 9.771, 1.024], [4.012, 5.684, 5.077], [3.994, 7.031, 7.117], [5.98, 8.455, 7.108], [5.993, 9.855, 5.078]]}}, "second_layer": {"material": "Ge", "cell": "four atoms", "unstrained_a_by_Vegards_law_A": 5.65, "mean_strain_in_plane_percent": 0.0, "strain_along_growth_axis_percent": -0.0, "mean_tensile_stress_in_plane_GPa": -0.1, "mean_bond_lengths_A": {"Ge–Ge": 2.447}, "band_gap_eV": {"HSE06": 0.812, "HSE06 with spin–orbit coupling": 0.716}, "HSE06_valleys_above_conduction_edge_eV": {"L": [-0.0, -0.0, 0.0, 0.0], "Γ": [0.09], "Δ": [0.24, 0.24, 0.24], "X": [0.44, 0.44, 0.44]}, "r2SCAN_splitting_of_top_two_valence_bands_eV": 0.0, "structure_before_relaxing": {"cell_A": [[3.995, 0.0, 0.0], [0.0, 5.65, 0.0], [0.0, 0.0, 3.995]], "symbols": ["Ge", "Ge", "Ge", "Ge"], "positions_A": [[0.0, 0.0, 0.999], [0.0, 1.412, 2.996], [1.998, 2.825, 2.996], [1.998, 4.238, 0.999]]}, "structure_after_relaxing": {"cell_A": [[3.995, 0.0, 0.0], [0.0, 5.65, 0.0], [0.0, 0.0, 3.995]], "symbols": ["Ge", "Ge", "Ge", "Ge"], "positions_A": [[0.0, 0.0, 0.999], [0.0, 1.412, 2.996], [1.998, 2.825, 2.996], [1.998, 4.238, 0.999]]}}, "superlattice_before_relaxing": {"cell_A": [[7.99, 0.0, 0.0], [0.0, 11.3, 0.0], [0.0, 0.0, 32.268]], "symbols": ["In", "As", "Al", "As", "Al", "As", "In", "As", "Al", "As", "Al", "As", "Al", "As", "Al", "As", "Al", "As", "Al", "As", "Al", "As", "Al", "As", "Al", "As", "Al", "As", "Al", "As", "Al", "As", "In", "As", "Al", "As", "Al", "As", "In", "As", "Al", "As", "Al", "As", "Al", "As", "Al", "As", "Al", "As", "Al", "As", "Al", "As", "Al", "As", "Al", "As", "Al", "As", "Al", "As", "Al", "As", "Ge", "Ge", "Ge", "Ge", "Ge", "Ge", "Ge", "Ge", "Ge", "Ge", "Ge", "Ge", "Ge", "Ge", "Ge", "Ge", "Ge", "Ge", "Ge", "Ge", "Ge", "Ge", "Ge", "Ge", "Ge", "Ge", "Ge", "Ge", "Ge", "Ge", "Ge", "Ge", "Ge", "Ge", "Ge", "Ge", "Ge", "Ge", "Ge", "Ge", "Ge", "Ge", "Ge", "Ge", "Ge", "Ge", "Ge", "Ge", "Ge", "Ge", "Ge", "Ge", "Ge", "Ge", "Ge", "Ge", "Ge", "Ge", "Ge", "Ge", "Ge", "Ge", "Ge", "Ge"], "positions_A": [[7.978, 11.292, 1.038], [0.001, 1.491, 3.156], [2.017, 2.854, 3.068], [1.998, 4.316, 1.118], [7.978, 11.281, 5.072], [7.896, 1.406, 7.026], [2.02, 2.865, 7.113], [2.005, 4.341, 4.989], [7.972, 5.681, 1.032], [7.979, 7.077, 3.053], [2.011, 8.461, 3.069], [2.092, 9.792, 1.018], [7.97, 5.685, 5.076], [7.99, 7.053, 7.125], [2.01, 8.459, 7.11], [1.998, 9.876, 5.089], [4.008, 11.282, 1.035], [3.996, 1.402, 3.054], [5.975, 2.856, 3.068], [5.992, 4.229, 1.018], [4.008, 11.283, 5.075], [4.092, 1.316, 7.129], [5.972, 2.856, 7.112], [5.979, 4.252, 5.091], [4.013, 5.678, 1.033], [4.008, 7.055, 3.065], [5.981, 8.463, 3.068], [5.897, 9.771, 1.024], [4.012, 5.684, 5.077], [3.994, 7.031, 7.117], [5.98, 8.455, 7.108], [5.993, 9.855, 5.078], [7.978, 11.292, 9.182], [0.001, 1.491, 11.3], [2.017, 2.854, 11.212], [1.998, 4.316, 9.261], [7.978, 11.281, 13.216], [7.896, 1.406, 15.17], [2.02, 2.865, 15.257], [2.005, 4.341, 13.133], [7.972, 5.681, 9.175], [7.979, 7.077, 11.197], [2.011, 8.461, 11.213], [2.092, 9.792, 9.162], [7.97, 5.685, 13.22], [7.99, 7.053, 15.269], [2.01, 8.459, 15.254], [1.998, 9.876, 13.233], [4.008, 11.282, 9.179], [3.996, 1.402, 11.198], [5.975, 2.856, 11.212], [5.992, 4.229, 9.162], [4.008, 11.283, 13.219], [4.092, 1.316, 15.272], [5.972, 2.856, 15.256], [5.979, 4.252, 13.235], [4.013, 5.678, 9.177], [4.008, 7.055, 11.209], [5.981, 8.463, 11.212], [5.897, 9.771, 9.168], [4.012, 5.684, 13.221], [3.994, 7.031, 15.261], [5.98, 8.455, 15.252], [5.993, 9.855, 13.222], [7.99, 0.0, 17.287], [7.99, 1.412, 19.284], [1.998, 2.825, 19.284], [1.998, 4.238, 17.287], [7.99, 0.0, 21.282], [7.99, 1.412, 23.279], [1.998, 2.825, 23.279], [1.998, 4.238, 21.282], [7.99, 0.0, 25.277], [7.99, 1.412, 27.275], [1.998, 2.825, 27.275], [1.998, 4.238, 25.277], [7.99, 0.0, 29.272], [7.99, 1.412, 31.27], [1.998, 2.825, 31.27], [1.998, 4.238, 29.272], [7.99, 5.65, 17.287], [7.99, 7.062, 19.284], [1.998, 8.475, 19.284], [1.998, 9.888, 17.287], [7.99, 5.65, 21.282], [7.99, 7.062, 23.279], [1.998, 8.475, 23.279], [1.998, 9.888, 21.282], [7.99, 5.65, 25.277], [7.99, 7.062, 27.275], [1.998, 8.475, 27.275], [1.998, 9.888, 25.277], [7.99, 5.65, 29.272], [7.99, 7.062, 31.27], [1.998, 8.475, 31.27], [1.998, 9.888, 29.272], [3.995, 0.0, 17.287], [3.995, 1.412, 19.284], [5.993, 2.825, 19.284], [5.993, 4.238, 17.287], [3.995, 0.0, 21.282], [3.995, 1.412, 23.279], [5.993, 2.825, 23.279], [5.993, 4.238, 21.282], [3.995, 0.0, 25.277], [3.995, 1.412, 27.275], [5.993, 2.825, 27.275], [5.993, 4.238, 25.277], [3.995, 0.0, 29.272], [3.995, 1.412, 31.27], [5.993, 2.825, 31.27], [5.993, 4.238, 29.272], [3.995, 5.65, 17.287], [3.995, 7.062, 19.284], [5.993, 8.475, 19.284], [5.993, 9.888, 17.287], [3.995, 5.65, 21.282], [3.995, 7.062, 23.279], [5.993, 8.475, 23.279], [5.993, 9.888, 21.282], [3.995, 5.65, 25.277], [3.995, 7.062, 27.275], [5.993, 8.475, 27.275], [5.993, 9.888, 25.277], [3.995, 5.65, 29.272], [3.995, 7.062, 31.27], [5.993, 8.475, 31.27], [5.993, 9.888, 29.272]]}, "superlattice_after_relaxing": {"cell_A": [[7.99, 0.0, 0.0], [0.0, 11.3, 0.0], [0.0, 0.0, 32.268]], "symbols": ["In", "As", "Al", "As", "Al", "As", "In", "As", "Al", "As", "Al", "As", "Al", "As", "Al", "As", "Al", "As", "Al", "As", "Al", "As", "Al", "As", "Al", "As", "Al", "As", "Al", "As", "Al", "As", "In", "As", "Al", "As", "Al", "As", "In", "As", "Al", "As", "Al", "As", "Al", "As", "Al", "As", "Al", "As", "Al", "As", "Al", "As", "Al", "As", "Al", "As", "Al", "As", "Al", "As", "Al", "As", "Ge", "Ge", "Ge", "Ge", "Ge", "Ge", "Ge", "Ge", "Ge", "Ge", "Ge", "Ge", "Ge", "Ge", "Ge", "Ge", "Ge", "Ge", "Ge", "Ge", "Ge", "Ge", "Ge", "Ge", "Ge", "Ge", "Ge", "Ge", "Ge", "Ge", "Ge", "Ge", "Ge", "Ge", "Ge", "Ge", "Ge", "Ge", "Ge", "Ge", "Ge", "Ge", "Ge", "Ge", "Ge", "Ge", "Ge", "Ge", "Ge", "Ge", "Ge", "Ge", "Ge", "Ge", "Ge", "Ge", "Ge", "Ge", "Ge", "Ge", "Ge", "Ge", "Ge", "Ge"], "positions_A": [[7.994, 11.304, 1.004], [0.001, 1.395, 3.2], [2.012, 2.748, 3.052], [1.997, 4.171, 1.043], [7.976, 11.18, 5.098], [7.895, 1.309, 7.048], [2.019, 2.773, 7.084], [2.006, 4.259, 4.958], [7.991, 5.605, 1.048], [7.984, 6.98, 3.08], [2.01, 8.362, 3.088], [2.081, 9.754, 1.074], [7.969, 5.595, 5.095], [7.991, 6.963, 7.136], [2.009, 8.366, 7.111], [1.999, 9.784, 5.098], [3.992, 11.261, 1.05], [3.996, 1.313, 3.105], [5.979, 2.751, 3.098], [5.994, 4.173, 1.076], [4.01, 11.183, 5.1], [4.093, 1.227, 7.137], [5.975, 2.761, 7.113], [5.979, 4.168, 5.102], [3.995, 5.601, 1.041], [4.003, 6.959, 3.084], [5.981, 8.365, 3.056], [5.91, 9.766, 1.055], [4.012, 5.596, 5.096], [3.993, 6.941, 7.131], [5.98, 8.36, 7.102], [5.992, 9.754, 5.072], [7.979, 11.206, 9.214], [0.001, 1.413, 11.334], [2.018, 2.768, 11.197], [1.996, 4.219, 9.239], [7.979, 11.182, 13.236], [7.906, 1.267, 15.245], [1.997, 2.812, 15.288], [2.004, 4.239, 13.121], [7.973, 5.585, 9.173], [7.98, 6.984, 11.187], [2.013, 8.36, 11.185], [2.092, 9.705, 9.152], [7.975, 5.581, 13.199], [7.991, 7.009, 15.215], [1.995, 8.444, 15.235], [1.998, 9.789, 13.177], [4.008, 11.192, 9.179], [3.997, 1.32, 11.188], [5.975, 2.77, 11.195], [5.993, 4.138, 9.151], [4.007, 11.184, 13.19], [4.079, 1.269, 15.211], [5.992, 2.773, 15.243], [5.986, 4.155, 13.212], [4.012, 5.58, 9.181], [4.008, 6.954, 11.214], [5.98, 8.363, 11.183], [5.897, 9.683, 9.153], [4.01, 5.584, 13.231], [3.994, 7.021, 15.233], [5.995, 8.441, 15.242], [5.993, 9.769, 13.172], [7.976, -0.0, 17.334], [7.987, 1.516, 19.261], [1.998, 2.927, 19.31], [1.997, 4.355, 17.342], [7.993, 0.102, 21.264], [7.991, 1.511, 23.264], [1.998, 2.922, 23.304], [1.998, 4.324, 21.309], [7.99, 0.094, 25.252], [7.99, 1.497, 27.248], [1.996, 2.914, 27.29], [1.998, 4.334, 25.297], [7.99, 0.099, 29.248], [7.992, 1.533, 31.21], [2.023, 2.885, 31.214], [2.006, 4.358, 29.267], [7.964, 5.71, 17.318], [7.981, 7.177, 19.28], [1.998, 8.58, 19.272], [1.995, 9.91, 17.221], [7.992, 5.739, 21.268], [7.989, 7.155, 23.27], [1.998, 8.569, 23.281], [1.997, 9.981, 21.278], [7.99, 5.747, 25.276], [7.99, 7.158, 27.277], [1.995, 8.577, 27.293], [1.996, 9.981, 25.284], [7.99, 5.76, 29.283], [7.99, 7.083, 31.339], [2.012, 8.474, 31.246], [2.001, 9.986, 29.305], [4.01, -0.002, 17.313], [3.998, 1.513, 19.251], [5.992, 2.934, 19.27], [5.991, 4.262, 17.217], [3.992, 0.102, 21.263], [3.994, 1.508, 23.272], [5.992, 2.922, 23.284], [5.991, 4.328, 21.281], [3.995, 0.093, 25.272], [3.995, 1.501, 27.276], [5.994, 2.914, 27.29], [5.992, 4.331, 25.288], [3.996, 0.105, 29.287], [3.993, 1.439, 31.336], [5.968, 2.884, 31.234], [5.984, 4.355, 29.276], [4.02, 5.711, 17.326], [4.003, 7.178, 19.284], [5.992, 8.585, 19.309], [5.995, 9.88, 17.25], [3.993, 5.739, 21.267], [3.995, 7.155, 23.266], [5.992, 8.571, 23.287], [5.993, 9.995, 21.297], [3.995, 5.749, 25.27], [3.996, 7.172, 27.259], [5.996, 8.576, 27.292], [5.994, 9.981, 25.287], [3.996, 5.764, 29.246], [3.997, 7.053, 31.31], [5.979, 8.476, 31.238], [5.99, 9.986, 29.301]]}, "run_times": ["r²SCAN+rVV10 relaxation of a strained layer in VASP, 2 runs (4 to 32 atoms): 65 to 1,063 s each on 16 vCPUs (AMD EPYC, Intel Xeon).", "r²SCAN and HSE06 levels of a strained layer in VASP, 2 runs (4 to 32 atoms): 246 to 666 s each on 16 vCPUs (AMD EPYC, Intel Xeon).", "r²SCAN levels of a strained layer, without and with spin–orbit coupling, in VASP, 2 runs (4 to 32 atoms): 62 to 310 s each on 16 vCPUs (AMD EPYC, Intel Xeon).", "r²SCAN relaxation of the superlattice in VASP (128 atoms): 2,573 s on 60 vCPUs (AMD EPYC)."]}